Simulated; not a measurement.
{"series": "The Ru adatom on RuSi (CsCl type)", "what_changes": "the face", "about": "These values are gathered from the members' own records, and the series may have further members that aren't given here. A pair of members is compared in the methods that have both. The methods disagree on it if two put it in opposite orders, each by more than any stated margin, and it's otherwise too close to tell if one is within that margin. Signs are counted likewise. A percentage is null where the mean size is within the margin. Agreement between methods doesn't show that they're right.", "quantities": [{"quantity": "its migration barrier in the easiest direction, in eV", "methods_and_checks": ["Plane-wave DFT, on the structures of each member's meta-GGA, which began from a learned potential's search. PBEsol and RPBE are single points. A migration barrier is the highest saddle of the lowest route found on which the defect advances without end, over the lowest form that has the same atoms, which needn't lie on that route. The faces are bare and relaxed, and are ideal cuts unless a note says otherwise. A plane's energy here is the mean of an ideal cut's two sides, so a single face of another plane can be lower. This method missed its lab check. The main method differed from 11 measured barriers of a metal's own adatom, on faces of Al, Cu, Ir, Rh and W, by 22% on average (9 too high), and gave no value for 1 more. Our limit for passing is 20%. Vacancies, formation energies and compounds' faces are unchecked."], "members": [{"member": "(110)", "note": "Its cell has 80 sites. In r²SCAN the Ru adatom on (110) rests at 0 K as Ru on Si's site and Si adatom, which is 0.06 eV lower, and its barrier counts from there. From the route's own lowest form its barrier is 0.85 eV in r²SCAN. The search found other magnetic states, lower by up to 0.31 eV in r²SCAN and 0.11 eV in RPBE. Their energies are used, but their structures weren't relaxed again. r²SCAN tends to overstate metals' magnetism.", "r²SCAN": 0.91, "PBEsol": 1.15, "RPBE": 0.88}, {"member": "(111)", "note": "Its cell has 99 sites. In r²SCAN the Si adatom on (111) forms for under 0.15 eV, so in equilibrium this face wouldn't stay as it was cut.", "r²SCAN": 2.01, "PBEsol": 2.3, "RPBE": 1.92}, {"member": "(210)", "note": "Its cell has 84 sites. The potential's search left paths untried or unsettled that might be lower across [001]. The search found other magnetic states, lower by up to 0.26 eV in r²SCAN. Their energies are used, but their structures weren't relaxed again. r²SCAN tends to overstate metals' magnetism. In r²SCAN the Ru vacancy on (210) forms for under 0.15 eV, so in equilibrium this face wouldn't stay as it was cut. In r²SCAN the Si adatom on (210) forms for under 0.15 eV, so in equilibrium this face wouldn't stay as it was cut.", "r²SCAN": 1.28, "PBEsol": 1.34, "RPBE": 1.16}, {"member": "(211)", "note": "Its cell has 128 sites. In r²SCAN the Ru adatom on (211) rests at 0 K as Ru on Si's site and Si adatom, which is 0.19 eV lower, and its barrier counts from there. From the route's own lowest form its barrier is 1.58 eV in r²SCAN. Some of its structures, but not all, have moments on the slab's held underside, and their magnetism lowers them by up to 0.38 eV in r²SCAN. So that much of its energies' differences may not be the defect's own. The search found other magnetic states, lower by up to 0.38 eV in r²SCAN and 0.12 eV in RPBE. Their energies are used, but their structures weren't relaxed again. r²SCAN tends to overstate metals' magnetism. In r²SCAN the Ru vacancy on (211) forms for under 0.15 eV, so in equilibrium this face wouldn't stay as it was cut. In r²SCAN the Si adatom on (211) forms for under 0.15 eV, so in equilibrium this face wouldn't stay as it was cut.", "r²SCAN": 1.77, "PBEsol": 1.93, "RPBE": 1.68}], "agreement": {"margin": 0.05, "all methods": {"on_each_member's_sign": {"agree": 4, "disagree": 0}, "on_each_pair's_order": {"agree": 6, "disagree": 0}}, "PBEsol against r²SCAN": {"on_each_member's_sign": {"agree": 4, "disagree": 0}, "on_each_pair's_order": {"agree": 6, "disagree": 0}, "mean_difference": 0.187, "mean_absolute_difference_as_percent_of_the_mean_size": 12.6, "mean_absolute_difference_in_changes_between_members_as_percent_of_their_mean_size": 20.3}, "RPBE against r²SCAN": {"on_each_member's_sign": {"agree": 4, "disagree": 0}, "on_each_pair's_order": {"agree": 6, "disagree": 0}, "mean_difference": -0.0825, "mean_absolute_difference_as_percent_of_the_mean_size": 5.5, "mean_absolute_difference_in_changes_between_members_as_percent_of_their_mean_size": 7.1}}}, {"quantity": "its activation energy in the easiest direction, with its effective formation from the bulk at the exact composition, in eV", "methods_and_checks": ["Plane-wave DFT, on the structures of each member's meta-GGA, which began from a learned potential's search. PBEsol and RPBE are single points. A migration barrier is the highest saddle of the lowest route found on which the defect advances without end, over the lowest form that has the same atoms, which needn't lie on that route. The faces are bare and relaxed, and are ideal cuts unless a note says otherwise. A plane's energy here is the mean of an ideal cut's two sides, so a single face of another plane can be lower. This method missed its lab check. The main method differed from 11 measured barriers of a metal's own adatom, on faces of Al, Cu, Ir, Rh and W, by 22% on average (9 too high), and gave no value for 1 more. Our limit for passing is 20%. Vacancies, formation energies and compounds' faces are unchecked."], "members": [{"member": "(110)", "note": "Its cell has 80 sites. In r²SCAN the Ru adatom on (110) rests at 0 K as Ru on Si's site and Si adatom, which is 0.06 eV lower, and its barrier counts from there. From the route's own lowest form its barrier is 0.85 eV in r²SCAN. The search found other magnetic states, lower by up to 0.31 eV in r²SCAN and 0.11 eV in RPBE. Their energies are used, but their structures weren't relaxed again. r²SCAN tends to overstate metals' magnetism.", "r²SCAN": 4.03, "PBEsol": 4.12, "RPBE": 3.63}, {"member": "(111)", "note": "Its cell has 99 sites. In r²SCAN the Si adatom on (111) forms for under 0.15 eV, so in equilibrium this face wouldn't stay as it was cut.", "r²SCAN": 3.31, "PBEsol": 3.48, "RPBE": 2.94}, {"member": "(210)", "note": "Its cell has 84 sites. The potential's search left paths untried or unsettled that might be lower across [001]. The search found other magnetic states, lower by up to 0.26 eV in r²SCAN. Their energies are used, but their structures weren't relaxed again. r²SCAN tends to overstate metals' magnetism. In r²SCAN the Ru vacancy on (210) forms for under 0.15 eV, so in equilibrium this face wouldn't stay as it was cut. In r²SCAN the Si adatom on (210) forms for under 0.15 eV, so in equilibrium this face wouldn't stay as it was cut.", "r²SCAN": 2.39, "PBEsol": 2.39, "RPBE": 2.08}, {"member": "(211)", "note": "Its cell has 128 sites. In r²SCAN the Ru adatom on (211) rests at 0 K as Ru on Si's site and Si adatom, which is 0.19 eV lower, and its barrier counts from there. From the route's own lowest form its barrier is 1.58 eV in r²SCAN. Some of its structures, but not all, have moments on the slab's held underside, and their magnetism lowers them by up to 0.38 eV in r²SCAN. So that much of its energies' differences may not be the defect's own. The search found other magnetic states, lower by up to 0.38 eV in r²SCAN and 0.12 eV in RPBE. Their energies are used, but their structures weren't relaxed again. r²SCAN tends to overstate metals' magnetism. In r²SCAN the Ru vacancy on (211) forms for under 0.15 eV, so in equilibrium this face wouldn't stay as it was cut. In r²SCAN the Si adatom on (211) forms for under 0.15 eV, so in equilibrium this face wouldn't stay as it was cut.", "r²SCAN": 3.84, "PBEsol": 3.88, "RPBE": 3.54}], "agreement": {"margin": 0.05, "all methods": {"on_each_member's_sign": {"agree": 4, "disagree": 0}, "on_each_pair's_order": {"agree": 6, "disagree": 0}}, "PBEsol against r²SCAN": {"on_each_member's_sign": {"agree": 4, "disagree": 0}, "on_each_pair's_order": {"agree": 6, "disagree": 0}, "mean_difference": 0.075, "mean_absolute_difference_as_percent_of_the_mean_size": 2.2, "mean_absolute_difference_in_changes_between_members_as_percent_of_their_mean_size": 10.3}, "RPBE against r²SCAN": {"on_each_member's_sign": {"agree": 4, "disagree": 0}, "on_each_pair's_order": {"agree": 6, "disagree": 0}, "mean_difference": -0.345, "mean_absolute_difference_as_percent_of_the_mean_size": 10.2, "mean_absolute_difference_in_changes_between_members_as_percent_of_their_mean_size": 6.6}}}]}